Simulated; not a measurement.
{"formula": "CdZnTeSe", "space_group": "Cc", "property": "effective masses", "method": {"name": "r²SCAN+rVV10 without spin–orbit coupling or phonons, as the bare bands' conductivity masses, averaged over each edge's carriers at 300 K", "program": "Our DFT code and BoltzTraP2 26.3.1", "known_error": "In our tests against HSE06 with spin–orbit coupling, r²SCAN's mean masses were 8% off for the electrons of 12 semiconductors and 13% off for the holes of nine, which were mostly too light."}, "notes": ["A carrier's mass is the harmonic mean over directions.", "The distance to the next band is the least at one k-point, among the states within 0.1 eV of the edge.", "Spin–orbit coupling on its heavy atoms can change the masses markedly.", "The remaining notes are on the crystal's structure and ground state.", "The gap in r²SCAN+rVV10 is typically 20 to 30% too narrow, by our tests.", "With spin–orbit coupling a gap in r²SCAN+rVV10 is usually too narrow, so it needn't be nearer the real one than the gap without."], "structure": {"cell": {"a": 8.637, "b": 8.634, "c": 7.363, "beta": 125.16}, "sites": [["Cd", "4a", 0, 0.1352, 0], ["Zn", "4a", 0.023, 0.3875, 0.4997], ["Te", "4a", 0.1517, 0.1377, 0.7501], ["Se", "4a", 0.1255, 0.3885, 0.2497]], "relaxed_in": "r²SCAN+rVV10", "starting_structure": "a calculated one from the Open Quantum Materials Database"}, "values": {"electron_mass_mₑ": 0.11, "electron_masses_by_direction_mₑ": {"at 16° from the normal to the bc plane": 0.11, "along b": 0.11, "at 16° from c": 0.11}, "electron_density_of_states_mass_mₑ": 0.11, "effective_density_of_conduction_states_at_300_K_per_cm3": 8.5e+17, "conduction_bottom_at": "Γ", "distance_to_the_next_conduction_band_eV": 1.46, "hole_mass_mₑ": 0.49, "hole_masses_by_direction_mₑ": {"at 11° from the normal to the bc plane": 0.24, "along b": 0.78, "at 11° from c": 1.5}, "hole_density_of_states_mass_mₑ": 0.69, "effective_density_of_valence_states_at_300_K_per_cm3": 1.4e+19, "valence_top_at": "Γ", "distance_to_the_next_valence_band_eV": 0.02}, "ground_state": {"method": "r²SCAN+rVV10", "program": "our DFT code", "energy_above_hull_meV_per_atom": 35, "magnetic_order": "none"}, "repeats": [{"of": "a calculation of effective masses", "report": ["Carrier masses, on the structure that our DFT code relaxed, by BoltzTraP2 on VASP's bands in r²SCAN+rVV10 without spin–orbit coupling, whose gap is 1.29 eV. They are averaged over the carriers in all of a band edge's valleys at 300 K, with one relaxation time.", "Electrons, whose edge lies at Γ: 0.11 mₑ at 15° from the normal to the bc plane, 0.11 along b and 0.11 at 15° from c, with a harmonic mean of 0.11. Their density-of-states mass, with all bands and valleys, is 0.10 mₑ. At the edge's own wavevector, the next band lies 1.55 eV higher. Among the states within 0.1 eV of the edge, that vertical distance falls to about 1.46 eV.", "Holes, whose edge lies at Γ: 0.23 mₑ at 11° from the normal to the bc plane, 0.78 along b and 1.49 at 11° from c, with a harmonic mean of 0.48. Their density-of-states mass, with all bands and valleys, is 0.69 mₑ. At the edge's own wavevector, the next band lies 0.10 eV lower. Among the states within 0.1 eV of the edge, that vertical distance falls to about 0.03 eV.", "Each run chooses its own uniform k-mesh, which here has 245 points, so part of any difference from another run may be the mesh's."], "run_times": {"this_calculation": ["BoltzTraP2, band interpolation and Boltzmann transport (8 atoms, 4 bands, 612 irreducible k-points): 31 s on 4 vCPUs (AMD EPYC)."]}}], "run_times": {"this_property": ["Our DFT code, r²SCAN+rVV10 single point with band energies, 2 runs (8 atoms, 45 k-points): 15 s (bands at 29 k-points) and 24 s (bands at 72 k-points) on 4 vCPUs (AMD EPYC).", "Our DFT code, r²SCAN+rVV10 single point with band energies, 4 runs (8 atoms, 45 k-points): from 16 s (bands at 320 k-points) to 23 s (bands at 264 k-points) on 16 vCPUs (AMD EPYC), summing to 80 s.", "BoltzTraP2, band interpolation and Boltzmann transport (8 atoms, 4 bands, 612 irreducible k-points): 25 s on 4 vCPUs (Intel Xeon).", "Together these used 26 vCPU-minutes."]}}